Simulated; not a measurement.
{"formula": "CaCO3", "space_group": "P321", "property": "Seebeck coefficient against doping and temperature", "of": {"carriers": "electrons"}, "method": {"name": "Boltzmann equation at a constant relaxation time, on HSE06's bands with spin–orbit coupling, as our own script fitted them to its levels and r²SCAN's", "program": "The DFT code and BoltzTraP2 26.3.1", "known_error": "In our only tests with gaps over 1 eV in r²SCAN, on three oxides and TiCoSb, whose gaps reach 2.2 eV, it fell short of all 14 measured coefficients, typically by a third. Our checks add no k-points between the lines that a note describes, so a value can occasionally be off by several times what they show, above all where many bands cross near an edge, as in a supercell."}, "notes": ["Each mass is that of one parabolic band with as many electrons and the same conductivity or Seebeck coefficient.", "The values without an axis are for grains of all orientations side by side.", "While one sign of carrier conducts, the coefficient depends on how the relaxation time changes with energy, and not on its length. The second set of values has scattering in proportion to the density of states, which in doped crystals missed measurements by more, nearly always falling short, and sometimes had the wrong sign.", "Doping only moves the Fermi level in the static crystal's bands, which is crude at 10²¹ per cm³. Phonon drag and polarons are left out, and whether the crystal can be so doped or so heated isn't calculated.", "The remaining notes are on the crystal's structure and ground state.", "The gap in r²SCAN is typically 20 to 30% too narrow, by our tests."], "caution": "Some of these results are doubtful; see the notes after them.", "values": {"net_doping_per_cm3": [1e+18, 1e+19, 1e+20, 1e+21], "seebeck_coefficient_microvolt_per_K": {"300 K": [-554, -358, -175, -69], "600 K": [-667, -469, -278, -124], "900 K": [-736, -538, -343, -166]}, "seebeck_coefficient_with_scattering_by_density_of_states_microvolt_per_K": {"300 K": [-499, -302, -121, -9], "600 K": [-588, -390, -197, -38], "900 K": [-649, -451, -255, -79]}, "seebeck_coefficient_by_axis_microvolt_per_K": {"a": {"300 K": [-551, -354, -172, -66], "600 K": [-663, -466, -274, -124], "900 K": [-736, -538, -343, -169]}, "c": {"300 K": [-562, -365, -182, -75], "600 K": [-675, -477, -285, -125], "900 K": [-737, -539, -343, -161]}}, "conductivity_over_relaxation_time_1e18_per_ohm_m_s": {"300 K": [0.017, 0.17, 1.6, 13], "600 K": [0.014, 0.14, 1.4, 11], "900 K": [0.011, 0.11, 1.1, 9.0]}, "conductivity_over_relaxation_time_by_axis_1e18_per_ohm_m_s": {"a": {"300 K": [0.018, 0.18, 1.7, 13], "600 K": [0.014, 0.14, 1.4, 11], "900 K": [0.011, 0.11, 1.1, 9.0]}, "c": {"300 K": [0.015, 0.15, 1.5, 14], "600 K": [0.014, 0.14, 1.3, 12], "900 K": [0.011, 0.11, 1.1, 9.0]}}, "fermi_level_above_the_conduction_band_bottom_eV": {"300 K": [-0.1, -0.04, 0.03, 0.18], "600 K": [-0.27, -0.15, -0.02, 0.15], "900 K": [-0.47, -0.29, -0.11, 0.1]}, "conductivity_mass_in_electron_masses": {"300 K": [1.7, 1.7, 1.7, 2.2], "600 K": [2.0, 2.0, 2.0, 2.5], "900 K": [2.6, 2.6, 2.6, 3.1]}, "seebeck_mass_in_electron_masses": {"300 K": [1.6, 1.6, 1.7, 2.4], "600 K": [1.9, 1.9, 2.0, 2.4], "900 K": [2.2, 2.2, 2.2, 2.4]}, "highest_power_factor_over_relaxation_time_1e10_W_per_m_K2_s": {"300 K": 6.3, "600 K": 17, "900 K": 25}, "doping_at_that_power_factor_per_cm3": {"300 K": 9e+20, "600 K": 9e+20, "900 K": 1e+21}, "seebeck_coefficient_at_that_power_factor_microvolt_per_K": {"300 K": -72, "600 K": -132, "900 K": -166}, "with_a_coefficient_of_at_least_100_microvolt_per_K": {"highest_power_factor_over_relaxation_time_1e10_W_per_m_K2_s": {"300 K": 5.6}, "doping_at_that_power_factor_per_cm3": {"300 K": 4e+20}, "seebeck_coefficient_at_that_power_factor_microvolt_per_K": {"300 K": -101}}, "gap_of_these_bands_eV": 7.04}, "structure": {"cell": {"a": 4.978, "c": 8.618}, "sites": [["Ca", "1a", 0, 0, 0], ["Ca", "2d", "1/3", "2/3", 0.3347], ["C", "1b", 0, 0, 0.5], ["C", "2d", "1/3", "2/3", 0.8296], ["O", "3f", 0.7417, 0, 0.5], ["O", "6g", 0.077, 0.4063, 0.8297]], "relaxed_in": "r²SCAN", "starting_structure": "a calculated one from the Materials Project"}, "ground_state": {"method": "r²SCAN", "program": "dft", "energy_above_hull_meV_per_atom": 8, "magnetic_order": "none"}, "notes_on_the_results": {"notes": ["The bands are r²SCAN's, corrected by a fit to HSE06's own levels at 60 k-points. Near the edges the fit misses a point that is left out of it by about 4 meV, on average.", "The bands have a gap of 7.04 eV, against a gap of 5.73 eV in r²SCAN with spin–orbit coupling.", "Within 0.3 eV of their bottom, the conduction bands have minima at A (one valley) and at A (one valley, 0.15 eV higher). Valleys with a barrier of under 15 meV between them count as one. Where two bands cross, the interpolation can make the crossing look like a valley.", "The sums count the calculated bands' states within 1.2 eV of the band edges, with BoltzTraP2's limit on the Fermi function's argument (fd._FD_XMAX) set to 60. For the second set, our script finds the mean squared velocity at each energy in bins of 0.005 meV, on up to eight randomly shifted k-meshes.", "BoltzTraP2 interpolated the bands from 734 k-points that symmetry leaves distinct, and misses further points near the edges by about 1 meV. The crystal's lattice planes lie up to 8.6 Å apart, so each k-point near a band edge was put on a line of 12 across the zone, at right angles to those planes. As a check, the sums were repeated with lines of half as many, and with a Fourier series that is smoother from one line to the next, each time with other random shifts. That changes the given tables of Seebeck coefficients and conductivities by 1% or less, with a coefficient's size taken as at least 86 μV/K and at most 500.", "The highest power factor is sought among the dopings of 10¹⁷ to 10²¹ per cm³ that give the coefficient the carriers' own sign, and leave the Fermi level within 0.5 eV of the gap. At 900 K it is still rising at one of those limits. At 300 K its coefficient is under 100 μV/K in size, so the carriers' own conduction of heat would leave a poor thermoelectric.", "The remaining notes are on the crystal's structure and ground state.", "The crystal's relaxation began in space group C2 with 15 atoms in the primitive cell, and ended within 0.03 Å of the higher symmetry of space group P321.", "The crystal lies 8 meV per atom above another structure of this formula, a measured one (COD 9000965) in space group R-3c."]}, "run_times": {"this_property": ["r²SCAN+SOC single point with band energies, 5 runs (15 atoms, 48 k-points): from 14 s (bands at 11 k-points) to 49 s (bands at 130 k-points) on 16 vCPUs (AMD EPYC), summing to 2.6 min.", "Gaussian-process model of a hybrid's correction to the bands, 4 runs: 3 to 5 s each on 4 vCPUs (AMD EPYC), summing to 15 s.", "HSE06+SOC single point with band energies, 3 runs (15 atoms, 24 k-points, light settings): from 2.2 min (bands at 15 k-points) to 4.1 min (bands at 19 k-points) on 16 vCPUs (AMD EPYC), summing to 8.6 min.", "r²SCAN+SOC single point with band energies, 4 runs (15 atoms, 48 k-points, bands at 115 k-points): 55 s to 1.9 min each on 16 vCPUs (Intel Xeon), summing to 5.5 min.", "BoltzTraP2, band interpolation and Boltzmann transport, 3 runs (15 atoms, 22 bands): from 58 s (374 irreducible k-points) to 67 s (734 irreducible k-points) on 4 vCPUs (AMD EPYC), summing to 3.1 min.", "BoltzTraP2, band interpolation and search for valleys (15 atoms, 22 bands, 280 irreducible k-points): 4 s on 4 vCPUs (AMD EPYC).", "Together these used 4.7 vCPU-hours."]}}